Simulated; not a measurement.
{"formula": "La2AgSb4", "space_group": "P-4m2", "property": "electric field gradients and quadrupole couplings", "method": {"name": "r²SCAN+rVV10", "program": "dft", "known_error": "In our tests on 74 crystals, 83 quadrupole couplings of various elements lay typically 10% from the measured ones, and within 25% four times in five, though small ones can be far off."}, "notes": ["The gradients are for atoms at rest. Vzz is the tensor's principal value of largest size. A coupling is the size of eQVzz/h, for the isotope's tabulated quadrupole moment Q (Stone, IAEA, INDC(NDS)-0833, 2021). A site's number counts its element's sites in the structure's order.", "Spin–orbit coupling is left out, which can move the gradients at and beside Sb. In our tests it moved some heavy elements' by next to nothing, and Bi's in Bi₂Se₃ by over half."], "caution": "Some of these results are doubtful; see the notes after them.", "values": {"sites": {"La": {"Vzz_1e21_V_per_m2": 3.23, "asymmetry": 0.72, "isotope": "139La", "quadrupole_coupling_size_MHz": 16.1, "highest_NQR_line_MHz": 3.26}, "Ag": {"Vzz_1e21_V_per_m2": 1.88, "asymmetry": 0.0}, "Sb1": {"Vzz_1e21_V_per_m2": -41.8, "asymmetry": 0.0, "Vzz_axis": "along c", "isotope": "121Sb", "quadrupole_coupling_size_MHz": 549, "highest_NQR_line_MHz": 165}, "Sb2": {"Vzz_1e21_V_per_m2": -40.5, "asymmetry": 0.0, "Vzz_axis": "along c", "isotope": "121Sb", "quadrupole_coupling_size_MHz": 531, "highest_NQR_line_MHz": 159}, "Sb3": {"Vzz_1e21_V_per_m2": 20.2, "asymmetry": 0.67, "Vzz_axis": "along c", "isotope": "121Sb", "quadrupole_coupling_size_MHz": 265, "highest_NQR_line_MHz": 73.9}}}, "structure": {"cell": {"a": 4.483, "c": 10.064}, "sites": [["La", "2g", 0, 0.5, 0.2437], ["Ag", "1a", 0, 0, 0], ["Sb", "1c", 0.5, 0.5, 0.5], ["Sb", "1d", 0, 0, 0.5], ["Sb", "2g", 0, 0.5, 0.8484]], "relaxed_in": "r²SCAN+rVV10", "starting_structure": "a calculated one from the Alexandria database"}, "ground_state": {"method": "r²SCAN+rVV10", "program": "dft", "energy_above_hull_meV_per_atom": 71, "magnetic_order": "none"}, "notes_on_the_results": {"notes": ["By Löwdin's projections, Sb1's p orbital along the axis of Vzz holds 1.38 electrons, and the two across it 0.99 each on average; Sb2's p orbital along the axis of Vzz holds 1.37 electrons, and the two across it 0.99 each on average; Sb3's p orbital along the axis of Vzz holds 1.17 electrons, and the two across it 1.29 each on average. These counts move charge from anions to cations, so they compare only between sites with like neighbours, and to about 0.03 electron. In our tests such counts followed large changes of a gradient, but not always those of about 10%.", "At La and Ag, a coarser mesh of k-points may change the gradient by up to a quarter, or by 0.04 × 10²¹ V/m² where it is small."]}, "run_times": {"this_property": ["r²SCAN+rVV10 single point with electric field gradients, 2 runs (7 atoms): 15 s (968 k-points) and 20 s (1,960 k-points) on 16 vCPUs (AMD EPYC).", "r²SCAN+rVV10 single point (7 atoms, 432 k-points): 42 s on 4 vCPUs (AMD EPYC).", "Together these used 12 vCPU-minutes."]}}